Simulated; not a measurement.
{"formula": "Ba2GaHP4O14", "space_group": "P-1", "property": "Seebeck coefficient against doping and temperature", "of": {"carriers": "electrons"}, "method": {"name": "Boltzmann equation at a constant relaxation time, on r²SCAN's bands with spin–orbit coupling", "program": "The DFT code and BoltzTraP2 26.3.1", "known_error": "In our only tests with gaps over 1 eV in r²SCAN, on three oxides and TiCoSb, whose gaps reach 2.2 eV, it fell short of all 14 measured coefficients, typically by a third."}, "notes": ["BoltzTraP2 interpolated the bands from 189 k-points that symmetry leaves distinct, and misses further points near the edges by about 1 meV.", "Each mass is that of one parabolic band with as many electrons and the same conductivity or Seebeck coefficient.", "The values without an axis are for grains of all orientations side by side. In so low a symmetry the axes are the conductivity's principal ones, which are found anew at each doping and temperature.", "While one sign of carrier conducts, the coefficient depends on how the relaxation time changes with energy, and not on its length. The second set of values has scattering in proportion to the density of states, which in doped crystals missed measurements by more, nearly always falling short, and sometimes had the wrong sign.", "The highest power factor is sought among the dopings of 10¹⁷ to 10²¹ per cm³ that give the coefficient the carriers' own sign, and leave the Fermi level within 0.5 eV of the gap.", "Doping only moves the Fermi level in the static crystal's bands, which is crude at 10²¹ per cm³. Phonon drag and polarons are left out, and whether the crystal can be so doped or so heated isn't calculated.", "The remaining notes are on the crystal's structure and ground state.", "The gap in r²SCAN is typically 20 to 30% too narrow, by our tests."], "caution": "Some of these results are doubtful; see the notes after them.", "values": {"net_doping_per_cm3": [1e+18, 1e+19, 1e+20, 1e+21], "seebeck_coefficient_microvolt_per_K": {"300 K": [-407, -216, -70, null], "600 K": [-498, -302, -127, null], "900 K": [-550, -353, -168, null]}, "seebeck_coefficient_with_scattering_by_density_of_states_microvolt_per_K": {"300 K": [-356, -172, -43, null], "600 K": [-446, -252, -85, null], "900 K": [-496, -300, -119, null]}, "seebeck_coefficient_by_axis_microvolt_per_K": {"best conducting": {"300 K": [-407, -216, -71, null], "600 K": [-498, -302, -128, null], "900 K": [-551, -354, -169, null]}, "second": {"300 K": [-407, -216, -71, null], "600 K": [-498, -303, -128, null], "900 K": [-552, -355, -170, null]}, "third": {"300 K": [-407, -216, -70, null], "600 K": [-496, -300, -125, null], "900 K": [-548, -350, -165, null]}}, "conductivity_over_relaxation_time_1e18_per_ohm_m_s": {"300 K": [0.054, 0.53, 5.0, null], "600 K": [0.051, 0.51, 4.8, null], "900 K": [0.048, 0.48, 4.6, null]}, "conductivity_over_relaxation_time_by_axis_1e18_per_ohm_m_s": {"best conducting": {"300 K": [0.056, 0.56, 5.3, null], "600 K": [0.054, 0.54, 5.1, null], "900 K": [0.051, 0.51, 4.9, null]}, "second": {"300 K": [0.053, 0.53, 5.0, null], "600 K": [0.051, 0.51, 4.8, null], "900 K": [0.048, 0.48, 4.6, null]}, "third": {"300 K": [0.052, 0.51, 4.8, null], "600 K": [0.049, 0.49, 4.6, null], "900 K": [0.046, 0.46, 4.3, null]}}, "fermi_level_above_the_conduction_band_bottom_eV": {"300 K": [-0.06, 0.01, 0.14, null], "600 K": [-0.17, -0.04, 0.13, null], "900 K": [-0.31, -0.12, 0.1, null]}, "conductivity_mass_in_electron_masses": {"300 K": [0.53, 0.53, 0.56, null], "600 K": [0.55, 0.55, 0.58, null], "900 K": [0.58, 0.58, 0.61, null]}, "seebeck_mass_in_electron_masses": {"300 K": [0.51, 0.51, 0.52, null], "600 K": [0.52, 0.52, 0.52, null], "900 K": [0.52, 0.52, 0.52, null]}, "highest_power_factor_over_relaxation_time_1e10_W_per_m_K2_s": {"300 K": 2.9, "600 K": 7.9, "900 K": 13}, "doping_at_that_power_factor_per_cm3": {"300 K": 3e+19, "600 K": 8e+19, "900 K": 1e+20}, "seebeck_coefficient_at_that_power_factor_microvolt_per_K": {"300 K": -130, "600 K": -139, "900 K": -149}, "gap_of_these_bands_eV": 6.16}, "structure": {"cell": {"a": 4.796, "b": 7.635, "c": 8.546, "alpha": 107.99, "beta": 97.06, "gamma": 106.26}, "sites": [["Ba", "2i", 0.1582, 0.4728, 0.7411], ["Ga", "1a", 0, 0, 0], ["H", "1b", 0, 0, 0.5], ["P", "2i", 0.3757, 0.1698, 0.375], ["P", "2i", 0.4491, 0.8165, 0.1383], ["O", "2i", 0.1546, 0.1482, 0.4888], ["O", "2i", 0.2235, 0.1316, 0.8682], ["O", "2i", 0.2552, 0.2031, 0.2158], ["O", "2i", 0.2559, 0.8387, 0.9945], ["O", "2i", 0.3317, 0.671, 0.5304], ["O", "2i", 0.3357, 0.6119, 0.1401], ["O", "2i", 0.4176, 0.9586, 0.3131]], "relaxed_in": "r²SCAN", "starting_structure": "a measured one from the Crystallography Open Database"}, "ground_state": {"method": "r²SCAN", "program": "dft", "energy_above_hull_meV_per_atom": 0, "magnetic_order": "none"}, "notes_on_the_results": {"notes": ["The bands have a gap of 6.16 eV, against a gap of 6.16 eV without spin–orbit coupling.", "Within 0.3 eV of their bottom, the conduction bands have minima at Γ (one valley).", "A null Seebeck coefficient at one doping is where the Fermi level would lie over 0.5 eV beyond the gap, which wasn't calculated."]}, "run_times": {"this_property": ["r²SCAN+SOC single point with band energies, 3 runs (22 atoms, 40 k-points): from 32 s (bands at 32 k-points) to 57 s (bands at 115 k-points) on 16 vCPUs (AMD EPYC), summing to 2.1 min.", "BoltzTraP2, band interpolation and Boltzmann transport (22 atoms, 12 bands, 189 irreducible k-points): 7 s on 4 vCPUs (Intel Xeon).", "BoltzTraP2, band interpolation and search for valleys (22 atoms, 12 bands, 189 irreducible k-points): 3 s on 4 vCPUs (Intel Xeon).", "Together these used 35 vCPU-minutes."]}}